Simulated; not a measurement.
{"formula": "BaNiIr2", "space_group": "R3m", "property": "magnetic moments under pressure", "method": {"name": "r²SCAN, from cells of slightly less and more volume with the shape and atoms relaxed, at 0 K", "program": "dft", "known_error": "In our tests of r²SCAN on three strongly magnetic metals, the net moment's fall with pressure was within 12% of the measured one in two of them, but three times too small in YFe₂, and in 29 crystals whose d ln m/d ln V was 1 or more, another meta-GGA found no magnetic order in half, and typically differed by a factor of two in the rest."}, "notes": ["The values leave out spin–orbit coupling.", "The remaining notes are on the crystal's structure and ground state.", "The magnetic orders were compared without spin–orbit coupling, which is strong on Ir, and can change which is lowest.", "r²SCAN can give a metal moments that are too large, or that the real one lacks, and can choose the wrong order."], "caution": "The crystal's structure or ground state is in some doubt; see the notes after the results.", "values": {"log_moment_slope_with_log_volume": 1.31, "hydrostatic_bulk_modulus_GPa": 92.7}, "structure": {"cell": {"a": 4.337, "c": 16.665}, "sites": [["Ba", "3a", 0, 0, 0], ["Ni", "3a", 0, 0, 0.1806], ["Ir", "3a", 0, 0, 0.4926], ["Ir", "3a", 0, 0, 0.8164]], "relaxed_in": "r²SCAN", "starting_structure": "a calculated one from the Alexandria database"}, "ground_state": {"method": "r²SCAN", "program": "dft", "energy_above_hull_meV_per_atom": 65, "magnetic_order": "antiferromagnetic", "kind_of_order_is_decided_in_this_method": false}, "notes_on_the_results": {"notes": ["With 2% less and more volume (steps of 0.02 in ln V), and the shape and atoms relaxed, in the same magnetic order, the pressure changes by +1.93 and −1.78 GPa, which is a bulk modulus of 92.7 GPa. Each 1% of volume changes a by 0.20% and c by 0.59%.", "The integral of the spin density's size, which is 0.43 μB per atom, changes by −2.60% when squeezed and by +2.66% when stretched, so d ln m/d ln V is 1.31.", "The remaining notes are on the crystal's structure and ground state.", "The magnetic order is undecided, since the lowest states are too close to rank with confidence."]}, "run_times": {"this_property": ["r²SCAN relaxation in a fixed cell, 5 runs (8 atoms, 578 k-points, spin-polarised): from 14 s (1 step) to 25 s (4 steps) on 16 vCPUs (AMD EPYC), summing to 90 s."]}}